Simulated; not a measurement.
{"formula": "Ac(CN2)Br", "space_group": "P2_1/m", "property": "Bader charges", "method": {"name": "r²SCAN, with Bader's analysis of the density", "program": "our DFT code", "known_error": "In our tests on over 100 crystals, our DFT code's and VASP's mean charges of an element differed by 0.01 e in the median, and by about 0.3 e at most, in perchlorates, where our DFT code's match a calculation with all the electrons."}, "notes": ["A Bader charge is not an oxidation state: in a salt it's usually smaller, and in an alloy it also counts how the atoms share the space.", "Our own script averages the atoms' charges, and gives any maximum of the density on a bond between two like atoms of a non-metal or metalloid to those atoms.", "The values leave out spin–orbit coupling.", "The remaining notes are on the crystal's structure and ground state.", "The gap in r²SCAN is typically 20 to 30% too narrow, by our tests."], "values": {"mean_charges_e": {"Ac": 2.27, "C": 1.74, "N": -1.64, "Br": -0.74}, "mean_basin_volumes_Å3": {"Ac": 22.6, "C": 6.0, "N": 16.3, "Br": 30.9}}, "structure": {"cell": {"a": 5.477, "b": 4.245, "c": 8.043, "beta": 99.76}, "sites": [["Ac", "2e", 0.18, 0.25, 0.2248], ["C", "2e", 0.3458, 0.25, 0.8633], ["N", "2e", 0.1259, 0.25, 0.8831], ["N", "2e", 0.5628, 0.25, 0.8482], ["Br", "2e", 0.7404, 0.25, 0.4519]], "relaxed_in": "r²SCAN", "starting_structure": "a calculated one from the Alexandria database"}, "ground_state": {"method": "r²SCAN", "program": "our DFT code", "energy_above_hull_meV_per_atom": 0, "magnetic_order": "none"}, "run_times": {"this_property": ["Our DFT code, r²SCAN single point with Bader charges (10 atoms, 210 k-points): 19 s on 4 vCPUs (Intel Xeon)."]}}